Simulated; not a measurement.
{"formula": "C12H20", "space_group": "P-1", "property": "relaxed structure and formation energy", "method": {"name": "r²SCAN+rVV10", "program": "dft", "known_error": "On molecular and organic crystals with hydrogen in our tests, none with a Hubbard U, it put 14 formation energies 0.1 eV per atom below their measured enthalpies, and made volumes 5% too small, on average. Its competing phases and elements may have used any of our builds. Put on one zero, their energies agreed within 0.13 meV per atom in nine of ten, but about one magnetic run in fifty ended in another state."}, "notes": ["A learned potential took the relaxation's first steps, and DFT finished it. No distortion of lower symmetry was looked for, except any that an order of spins or orbitals brings, so the crystal may be unstable against one.", "The hull is built from a list of measured and predicted phases of these elements, in the same method. Most of those were relaxed by a learned potential and then loosely by DFT, which in a few left the potential's cell as it was.", "The formation energy leaves out zero-point energy, which matters with so much hydrogen.", "The cohesive energy is relative to free atoms, and not to free molecules.", "An organic compound can lie far above the hull and still keep, since its bonds change only over high barriers.", "The groups are judged by their atoms' distances, and leave out bonds to metals.", "A label such as C1 counts that element's sites, in the structure's order.", "The formation energy is relative to graphite and H₂ molecules.", "In a crystal of molecules, the gap in r²SCAN+rVV10 was typically 35 to 45% narrower than by G₀W₀ in our tests."], "values": {"formation_energy_eV_per_atom": -0.133, "energy_above_hull_meV_per_atom": 68, "cohesive_energy_eV_per_atom": 4.48, "band_gap_eV": 4.12, "gap_is_direct": true, "least_direct_gap_eV": 4.12, "density_g_per_cm3": 1.19, "volume_Å3_per_atom": 7.16, "magnetic_order": "none", "covalent_groups_of_non_metals_per_formula_unit": {"C12H20": 1}, "dimensions_of_bonding": 0, "is_polar": false, "nearest_neighbours_Å": {"C–H": 1.09, "C–C": 1.35}, "neighbours": {"C1, C3, C4, C5 and C6": "2 H at 1.09 to 1.10 Å (106 to 107° apart) and 2 C at 1.51 to 1.53 Å (C–C–C 110 to 112°)", "C2": "3 C (1 at 1.35 and 2 at 1.51 Å)", "H1, H2, H3, H4, H5, H6, H7, H8, H9 and H10": "1 C at 1.09 to 1.10 Å"}, "lowest_mixture_of_other_formulas": [{"formula": "CH4", "space_group": "I-43m", "share_of_atoms": 0.781, "formation_energy_eV_per_atom": -0.258, "structure_is_from": "the Materials Project"}, {"formula": "C", "share_of_atoms": 0.219}], "energy_above_that_mixture_meV_per_atom": 68}, "measured": ["Measured at 150 K: a = 5.235 Å, b = 6.170 Å, c = 8.335 Å, α = 71.83°, β = 77.53° and γ = 74.98° (Acta Crystallographica C, 1994; COD 2009665). The relaxed volume is 6.3% smaller. In the measured cell, the relaxed fractional coordinates put every atom but H within 0.06 Å of its measured place, and every H within 0.18 Å. A measured place of H is often rough, above all where it was found with X-rays, which hardly see H and put it too near the atom that it is bonded to.", "Measured: volume 7.89 Å³/atom (2 K, diffraction)."], "structure": {"cell": {"a": 5.114, "b": 6.048, "c": 8.229, "alpha": 71.07, "beta": 76, "gamma": 74.88}, "sites": [["C", "2i", 0.0059, 0.416, 0.2872], ["C", "2i", 0.0316, 0.4493, 0.5807], ["C", "2i", 0.1486, 0.1876, 0.6514], ["C", "2i", 0.2583, 0.5427, 0.7848], ["C", "2i", 0.3673, 0.2779, 0.8599], ["C", "2i", 0.4134, 0.147, 0.7224], ["H", "2i", -0.0037, 0.1087, 0.76], ["H", "2i", 0.0794, 0.2255, 0.3393], ["H", "2i", 0.165, 0.4791, 0.1771], ["H", "2i", 0.1866, 0.0896, 0.5551], ["H", "2i", 0.2184, 0.6383, 0.8835], ["H", "2i", 0.2182, 0.2036, 0.9725], ["H", "2i", 0.4156, 0.6182, 0.6796], ["H", "2i", 0.426, 0.7875, 0.3849], ["H", "2i", 0.4421, 0.7502, 0.0912], ["H", "2i", 0.4864, 0.9559, 0.7763]], "relaxed_in": "r²SCAN+rVV10", "before_relaxation": {"source": "a measured one from the Crystallography Open Database", "space_group": "P-1", "cell": {"a": 5.235, "b": 6.17, "c": 8.335, "alpha": 71.83, "beta": 77.53, "gamma": 74.98}, "sites": [["C", "2i", 0.0051, 0.4211, 0.2878], ["C", "2i", 0.0298, 0.4498, 0.5792], ["C", "2i", 0.1437, 0.1926, 0.6483], ["C", "2i", 0.2531, 0.5379, 0.7848], ["C", "2i", 0.3622, 0.2785, 0.8561], ["C", "2i", 0.4031, 0.1514, 0.7202], ["H", "2i", 0.007, 0.124, 0.748], ["H", "2i", 0.068, 0.253, 0.332], ["H", "2i", 0.136, 0.475, 0.191], ["H", "2i", 0.173, 0.113, 0.564], ["H", "2i", 0.218, 0.621, 0.876], ["H", "2i", 0.231, 0.216, 0.957], ["H", "2i", 0.392, 0.603, 0.692], ["H", "2i", 0.455, 0.793, 0.371], ["H", "2i", 0.467, 0.745, 0.099], ["H", "2i", 0.47, 0.982, 0.769]]}}, "notes_on_the_results": {"notes": ["Its volume ends 6% smaller than in the measured structure from which it began. The calculation leaves out thermal and zero-point expansion.", "The strongest bonds, judged by their lengths, form separate C₁₂H₂₀ groups, and the shortest contact between those is H–H at 2.27 Å. Between atoms other than H it is C–C at 3.54 Å.", "Another structure of this formula, in space group P-1 too, made of separate C₆H₁₀ molecules, lies 30 meV per atom above the crystal.", "No moments survive from a start with parallel spins.", "The band gap is direct, at Γ."]}, "run_times": {"relaxation_and_ground_state": ["The learned potential PET-MAD, first guess at the structure, which DFT may not use (32 atoms): 28 s on 4 vCPUs (AMD EPYC).", "r²SCAN+rVV10 single point (32 atoms, 48 k-points, spin-polarised): 7 s on 16 vCPUs (AMD EPYC).", "r²SCAN+rVV10 relaxation, 3 runs (32 atoms): from 6 s (48 k-points, 2 steps) to 13 s (48 k-points, 11 steps) on 16 vCPUs (AMD EPYC), summing to 30 s.", "r²SCAN+rVV10 single point with band energies, 2 runs (32 atoms, 48 k-points): 5 s (bands at 7 k-points) and 7 s (bands at 154 k-points) on 16 vCPUs (AMD EPYC).", "Together these used 15 vCPU-minutes."]}}